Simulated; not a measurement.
{"material": "amorphous Si₈₄Ca₁₆ oxynitride with 65% N", "family": "silicate glasses and oxynitrides", "design": {"base": "Si", "second": "Ca", "second_percent": 16, "third": null, "third_percent": 0, "fourth": null, "fourth_percent": 0, "nitrogen": 65}, "nominal_atomic_percent": {"Ca": 6.7, "N": 37.79, "O": 20.35, "Si": 35.17}, "method": "One cell of this glass, which learned potentials quenched from the melt and DFT then relaxed. One cell's values scatter about the glass's. Springs kept the hot anions from pairing. So fast a quench leaves more disorder than a real glass has, and the composition may really crystallise or unmix. VASP then calculated the cells in r²SCAN+rVV10 at one k-point, without spin. A cell counts as relaxed if no force is over 0.15 eV/Å. A learned potential proposes how the ions follow a strain or a field, and directions in which it slides are pinned. That can leave one cell's modulus a fifth too high. The moduli are Voigt's averages, an upper bound. Neighbours are counted within 1.32 times the cation's usual distance to its three nearest anions, and their means are over the cations. The mean bond length averages each kind of bond's median. The formation energy is from the elements' crystals and molecules, whose runs had their own cutoff and k-meshes, with no correction. The electrons' responses are plain r²SCAN's. The spectrum is of independent electrons on a finer mesh, with the empty bands raised by HSE06's shift. Tauc's line is fitted where α is 30,000 to 200,000 per cm, and no gap is given where it ends well below the cells' lowest transitions. The index is at 633 nm, from ε∞ in a finite field, with that spectrum's dispersion.", "check_against_measurements": {"summary": "Against measurements on dense films and bulk glasses of oxides and oxynitrides, this method's mean error, and its root-mean-square error in a change, were: density 1% low and 5% (45 cases); Young's modulus 18% low and 21% (29 cases); index 1% high and 3% (34 cases); dielectric constant κ 3% low and 37% (76 cases); Tauc gap 13% low and 23% (31 cases, and 1 with no value). Over amorphous materials of all sorts, they were 1% high and 2% for 50 bond lengths, and 1% high and 13% for 53 coordination numbers. No formation energy or thermal conductivity was compared.", "properties": {"density": {"bar": "met", "least_change_taken_as_resolved": "12%"}, "Young's modulus": {"bar": "missed, with an error in a change of 21% (23% among films), against a bar of 11% and 64% for predicting no change", "least_change_taken_as_resolved": "26%"}, "refractive index": {"bar": "missed, with an error in a change of 4.1% among films, against a bar of 3.5% and 19% for predicting no change", "least_change_taken_as_resolved": "7%"}, "dielectric constant κ": {"bar": "missed, with an error in a change of 37% (45% among films), against a bar of 15% and 90% for predicting no change", "least_change_taken_as_resolved": "57%"}, "Tauc gap": {"bar": "missed, with an error in a change of 23%, against a bar of 9% and 39% for predicting no change", "least_change_taken_as_resolved": "26%"}, "mean bond length": {"bar": "missed, with an error in a change of 2.7% among films, against a bar of 2% and 22% for predicting no change", "least_change_taken_as_resolved": "4%"}, "mean coordination number": {"bar": "missed, with an error in a change of 13% (15% among films), against a bar of 10% and 69% for predicting no change", "least_change_taken_as_resolved": "17%"}}}, "atoms_in_the_cell": {"Ca": 7, "N": 38, "O": 20, "Si": 35}, "density_g_per_cm3": 2.881, "youngs_modulus_gpa": 163.539, "mean_coordination": 4.381, "mean_bond_length_angstrom": 1.879, "formation_energy_ev_per_atom": -1.743, "static_dielectric_constant": 7.804, "refractive_index": 1.871, "tauc_gap_ev": 4.955, "bulk_modulus_gpa": 112.557, "shear_modulus_gpa": 65.008, "electronic_dielectric_constant": 3.41, "hse06_gap_between_levels_at_gamma_ev": 4.175, "failures": [], "structure_from_the_learned_potential": {"cubic_cell_side_angstrom": 10.697, "positions_angstrom": {"Ca": [[5.847, 4.498, 4.995], [1.151, 0.634, 0.845], [2.157, 10.085, 4.772], [0.902, 5.226, 1.0], [0.61, 2.561, 5.833], [5.724, 1.619, 10.588], [4.648, 4.257, 8.855]], "N": [[7.429, 7.227, 5.959], [3.621, 7.993, 9.13], [7.158, 0.258, 7.293], [6.64, 7.806, 0.391], [2.37, 4.32, 10.253], [5.495, 6.206, 2.297], [2.383, 10.211, 8.897], [0.869, 2.231, 9.104], [2.699, 2.245, 1.717], [7.753, 4.572, 7.02], [3.531, 1.962, 9.647], [4.608, 7.234, 4.726], [6.459, 2.718, 8.54], [8.739, 7.313, 1.982], [9.338, 6.734, 7.47], [7.037, 8.092, 3.523], [8.972, 3.279, 9.772], [4.75, 3.49, 3.269], [5.118, 10.089, 10.27], [9.271, 6.974, 10.141], [5.375, 8.548, 7.003], [7.866, 9.19, 9.221], [6.549, 6.514, 8.663], [3.084, 5.564, 2.611], [9.196, 2.547, 7.359], [2.428, 5.79, 5.291], [9.422, 3.406, 4.646], [4.165, 3.533, 6.313], [1.731, 4.177, 7.372], [4.075, 6.135, 7.207], [7.649, 10.625, 0.571], [6.18, 9.753, 5.051], [9.5, 0.407, 9.007], [4.926, 0.945, 6.747], [7.435, 2.582, 1.322], [2.427, 8.453, 6.46], [0.812, 7.427, 1.294], [0.927, 9.868, 2.735]], "O": [[7.444, 5.159, 0.205], [10.059, 9.394, 0.412], [9.269, 9.367, 6.773], [4.639, 3.914, 0.607], [3.1, 8.234, 2.836], [0.849, 7.787, 8.652], [0.262, 0.671, 4.726], [8.376, 5.611, 3.83], [9.493, 4.245, 1.77], [8.927, 9.888, 3.93], [9.771, 7.638, 4.771], [2.629, 9.487, 0.699], [9.595, 0.972, 2.241], [2.05, 3.445, 4.058], [0.389, 5.248, 3.4], [0.187, 5.193, 9.265], [2.382, 1.407, 6.95], [3.396, 1.429, 4.518], [6.96, 0.483, 2.97], [7.016, 2.507, 5.765]], "Si": [[4.604, 4.67, 2.098], [1.354, 4.024, 8.958], [10.358, 6.683, 8.83], [5.778, 10.162, 6.649], [9.572, 4.524, 3.435], [8.454, 10.174, 7.937], [2.218, 8.586, 8.135], [6.607, 9.422, 10.443], [1.769, 8.663, 1.885], [6.021, 8.057, 5.324], [3.313, 2.594, 3.276], [9.905, 2.052, 8.851], [3.586, 9.495, 10.025], [8.909, 10.12, 10.261], [8.651, 7.229, 3.661], [3.734, 1.926, 6.104], [1.97, 5.067, 3.857], [7.972, 3.447, 8.376], [3.157, 3.015, 0.261], [8.48, 3.289, 5.985], [7.306, 9.866, 3.83], [4.915, 7.363, 8.145], [3.311, 7.132, 5.925], [6.385, 1.762, 7.144], [6.877, 7.271, 1.971], [7.533, 6.655, 10.132], [3.028, 4.773, 6.577], [10.305, 10.677, 3.436], [4.066, 6.931, 3.101], [9.079, 7.858, 6.233], [9.942, 7.764, 0.843], [2.358, 1.242, 8.648], [7.67, 6.218, 7.328], [8.322, 3.785, 0.638], [7.961, 1.106, 1.822]]}}, "structure_relaxed_by_dft": {"cubic_cell_side_angstrom": 10.684, "positions_angstrom": {"Ca": [[5.868, 4.461, 4.954], [1.147, 0.636, 0.84], [2.154, 10.084, 4.773], [0.928, 5.22, 1.002], [0.619, 2.562, 5.824], [5.728, 1.62, 10.584], [4.642, 4.268, 8.854]], "N": [[7.434, 7.222, 5.942], [3.622, 7.99, 9.118], [7.148, 0.264, 7.299], [6.635, 7.806, 0.402], [2.39, 4.32, 10.227], [5.487, 6.187, 2.298], [2.375, 10.198, 8.893], [0.88, 2.243, 9.086], [2.673, 2.25, 1.715], [7.741, 4.559, 7.003], [3.532, 1.941, 9.648], [4.6, 7.225, 4.716], [6.442, 2.725, 8.542], [8.726, 7.319, 1.999], [9.33, 6.719, 7.462], [7.015, 8.073, 3.534], [8.962, 3.272, 9.766], [4.732, 3.477, 3.263], [5.111, 10.085, 10.262], [9.26, 6.969, 10.134], [5.377, 8.53, 6.988], [7.859, 9.187, 9.213], [6.536, 6.502, 8.649], [3.071, 5.551, 2.592], [9.188, 2.548, 7.355], [2.418, 5.79, 5.281], [9.42, 3.379, 4.633], [4.172, 3.523, 6.293], [1.738, 4.167, 7.353], [4.066, 6.128, 7.19], [7.639, 10.645, 0.557], [6.172, 9.749, 5.045], [9.508, 0.405, 8.992], [4.911, 0.936, 6.746], [7.413, 2.606, 1.354], [2.422, 8.455, 6.454], [0.816, 7.416, 1.293], [0.928, 9.868, 2.732]], "O": [[7.44, 5.161, 0.209], [10.041, 9.384, 0.425], [9.267, 9.359, 6.759], [4.64, 3.884, 0.603], [3.08, 8.214, 2.85], [0.844, 7.791, 8.65], [0.263, 0.674, 4.728], [8.348, 5.58, 3.82], [9.499, 4.23, 1.759], [8.913, 9.88, 3.926], [9.78, 7.622, 4.761], [2.629, 9.487, 0.708], [9.585, 0.977, 2.235], [2.043, 3.446, 4.06], [0.376, 5.246, 3.394], [0.206, 5.201, 9.254], [2.373, 1.396, 6.941], [3.376, 1.422, 4.509], [6.939, 0.483, 2.957], [7.002, 2.492, 5.755]], "Si": [[4.597, 4.659, 2.09], [1.359, 4.031, 8.938], [10.342, 6.685, 8.825], [5.775, 10.146, 6.642], [9.558, 4.502, 3.424], [8.449, 10.164, 7.927], [2.211, 8.578, 8.128], [6.601, 9.418, 10.434], [1.763, 8.654, 1.885], [6.021, 8.045, 5.29], [3.297, 2.587, 3.269], [9.903, 2.054, 8.842], [3.582, 9.485, 10.018], [8.903, 10.117, 10.248], [8.631, 7.205, 3.676], [3.727, 1.915, 6.095], [1.958, 5.071, 3.849], [7.957, 3.444, 8.369], [3.152, 3.003, 0.258], [8.473, 3.27, 5.972], [7.289, 9.86, 3.824], [4.908, 7.353, 8.131], [3.302, 7.133, 5.913], [6.361, 1.764, 7.149], [6.871, 7.25, 1.974], [7.521, 6.658, 10.118], [3.036, 4.766, 6.559], [10.288, 10.67, 3.433], [4.055, 6.913, 3.098], [9.082, 7.843, 6.227], [9.928, 7.75, 0.853], [2.353, 1.238, 8.645], [7.661, 6.204, 7.311], [8.309, 3.785, 0.637], [7.946, 1.119, 1.822]]}}, "run_times": ["melt and quench on the learned potential PET-MAD-S 1.6 (with VASP's single points, to correct its pressure), 6 runs (96 to 101 atoms): 4,132 to 4,890 s each on 4 vCPUs (Intel Xeon).", "r²SCAN+rVV10 relaxation in VASP, 6 runs (96 to 101 atoms): 315 to 1,695 s each on 16 vCPUs (AMD EPYC).", "r²SCAN response to a field in VASP, 3 runs (100 to 101 atoms): 1,265 to 1,486 s each on 16 vCPUs (AMD EPYC).", "r²SCAN+rVV10 force constants in VASP, 3 runs (100 to 101 atoms): 364 to 592 s each on 16 vCPUs (AMD EPYC, Intel Xeon).", "r²SCAN+rVV10 elastic constants in VASP, 6 runs (96 to 101 atoms): 607 to 1,612 s each on 16 vCPUs (AMD EPYC, Intel Xeon).", "HSE06 levels in VASP, 4 runs (100 to 101 atoms): 147 to 1,375 s each on 16 vCPUs (AMD EPYC).", "r²SCAN optical spectrum in VASP, 4 runs (100 to 101 atoms): 318 to 1,792 s each on 16 vCPUs (AMD EPYC, Intel Xeon).", "r²SCAN response to a field in VASP, with no result: 125 s on 16 vCPUs (Intel Xeon)."]}